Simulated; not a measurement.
{"layers_of": "tmeda", "formula": "C6H16N2", "series": "Only the coverage changes.", "abbreviations": {"tmeda": "tetramethylethylenediamine, C6H16N2"}, "face": "CoAl(110)", "about": "Part of a network of reactions for the thermal atomic layer deposition of CoAl on itself. The slab was cut from the crystal at rev-vdW-DF2's lattice (a = 2.839 Å), and is 6.2 Å thick, with its lowest 50% of atoms held and Al and Co outermost. It's the face that NiAl and RhAl have lowest in rev-vdW-DF2, and its surface energy is 5% above that of CoAl's own lowest, (210), at the middle of the film's range of chemical potentials. In rev-vdW-DF2's tests of this slab with Cl, CO and an adatom, a finer k-mesh than the energies' moved an energy of adsorption by up to 0.02 eV (0.8%), a wider cell (where the site was the same) by 0.006 eV (0.3%), and more held layers by 0.04 eV (1.9%), where the percentages are of those energies' mean size. The clean slab has no moment in rev-vdW-DF2, but r²SCAN+rVV10 has a magnetic state that is 41 meV an atom lower, which isn't used.", "method": "Plane-wave PAW DFT in our DFT code. rev-vdW-DF2 made the structures and vibrations, from starts that learned potentials proposed, and r²SCAN+rVV10, optB88-vdW and RPBE are single points on those structures. optB88-vdW is close kin to rev-vdW-DF2, so their agreement shows little. RPBE has no dispersion, so it binds large fragments too weakly, to the slab and to each other. A star marks what is adsorbed. Energies are electronic, with no zero-point energy unless they say so. PET-MAD ran with D3 dispersion. The slab is Al32Co32, with its lowest 32 atoms held, in a cell of 0.91 nm² by 25 Å, with a dipole correction. Its k-mesh is 2×2 shifted for structures and 3×3 shifted for energies, which are extrapolated from a Gaussian smearing of 0.2 eV. Each energy had a search for lower electronic states. rev-vdW-DF2's also tested for a magnet, and the other methods have spin only where it found one. Each layer is the lowest that was found with every copy whole and touching the slab, and with no atom of the slab over about 1.8 Å from its site. It has to repeat with the cell, so an order that doesn't fit is missed. Copies may not come within bonding distance, of about 1.25 single bonds, except by metal, Si or B atoms, or as bare P. Nothing here tests a layer against breaking up, or against a compound of the film. The cell holds only a few copies, and some counts can't pack evenly in it. So where the binding jumps, and by how much, depends on the cell as well as on the ligand. ", "known_errors": ["Against 9 binding energies of H, O and small molecules on Ru, Rh and Ir, derived from measurements, the mean absolute error was 0.33 eV (29% of the mean size) in rev-vdW-DF2, 0.49 (43%) in r²SCAN+rVV10, 0.33 (29%) in optB88-vdW and 0.29 (25%) in RPBE. In rev-vdW-DF2, all of them were too strong. RPBE's error is mostly that of NH₃ and two alkanes, which it binds too weakly or not at all. In rev-vdW-DF2, 7 differences between them of over 0.2 eV (0.61 on average) were 25% off, and 100% had the right sign. So rev-vdW-DF2 missed our pass mark (0.2 eV and 25%, with differences under 50% off and 85% right in sign). Trends between faces are barely tested. No measured case had a halogen, a precursor or a large ligand, or was on Mo or a compound.", "Against the 7 densest layers seen in vacuum on Ru and Rh, the mean absolute error was 0.10 of a layer (17% of the mean size) in rev-vdW-DF2, 0.14 (23%) in r²SCAN+rVV10, 0.10 (17%) in optB88-vdW and 0.08 (14%) in RPBE. Ours end where one more molecule binds by under 30 kT, partly at assumed temperatures, and Cl's and Br's were 56% and 31% too dense in rev-vdW-DF2, though slow sticking may limit the measured ones. Against 2 measured falls of binding with coverage on Ru, the mean absolute error was 0.18 eV (41% of the mean size) in rev-vdW-DF2, 0.15 (34%) in r²SCAN+rVV10, 0.18 (40%) in optB88-vdW and 0.07 (16%) in RPBE. So rev-vdW-DF2 met our pass mark (20% in the layers, and 0.2 eV and 50% in the falls). No measured case was of a large ligand, or on Mo or a compound.", "For 42 random fragments and faces, a search twice as long from another seed differed by 0.010 eV a copy on average over 216 counts (4% of their mean change with coverage), and 0.24 at worst, where no atom of the slab had moved by over 0.8 Å. Where one had, it was 0.037 eV a copy on average over 69 counts (11% of their mean change with coverage), and 0.23 at worst.", "In 54 random cases with no spin in the narrower cells, VASP's r²SCAN+rVV10 gave the changes in a copy's mean energy with coverage within 0.011 eV of this program's on average (2.4% of their mean size), and 0.05 eV at worst."], "search": "At each count the learned potential PET-MAD began 64 to 96 relaxations, of ordered and random arrangements and of changes to the lowest. Another learned potential also ranked the lowest, with short anneals. DFT relaxed up to 5 of each count, and a lower one may exist.", "reaction": "tmeda(g) → tmeda*", "how_to_read": "A further copy's energy is the mean for those added since the row before. Structures have z from the clean slab's highest atom, and leave out H. Distances between copies leave out H.", "clean_face_in_rev-vdW-DF2": {"sides_Å": [[9.83, 0.0], [-3.28, 9.27]], "repeats_of_its_smallest_cell": 8, "work_function_eV": 5.0, "highest_atoms_Å": "Al 4.92 6.95 -2.12; Al 0.00 6.95 -2.12; Al 3.28 4.64 -2.12; Al 6.56 2.32 -2.12; Al -1.64 4.64 -2.12; Al 1.64 2.32 -2.12; Al 1.64 9.27 -2.12; Al -3.28 9.27 -2.12; Co 5.74 4.64 -2.14; Co 0.82 4.64 -2.14; Co 4.10 2.32 -2.14; Co 4.10 9.27 -2.14; Co -0.82 2.32 -2.14; Co -0.82 9.27 -2.14; Co 2.46 6.95 -2.14; Co -2.46 6.95 -2.14; Al 6.56 5.80 0.00; Al 1.64 5.79 0.00; Al 4.92 3.48 0.00; Al 8.19 1.16 0.00; Al 0.00 3.48 0.00; Al 3.28 1.16 0.00; Al 3.28 8.11 0.00; Al -1.64 8.11 0.00; Co 4.10 5.80 -0.20; Co -0.82 5.80 -0.20; Co 2.46 3.48 -0.20; Co 5.74 1.16 -0.20; Co 7.37 3.48 -0.20; Co 0.82 1.16 -0.20; Co 0.82 8.11 -0.20; Co 5.73 8.11 -0.20"}, "layers": [{"copies": 1, "per_nm²": 1.1, "each_further_copy_eV": {"rev-vdW-DF2": -1.3, "r²SCAN+rVV10": -1.45, "optB88-vdW": -1.39, "RPBE": 0.27, "range": "1.72 eV, 156% of their mean size (0.15 eV without RPBE)", "signs": "differ, but only by RPBE's"}, "in_rev-vdW-DF2": {"copies_by_their_bonds": {"N to 1 Al": 1}, "bonds_to_the_slab_Å": {"N–Al": "2.33"}, "mean_bader_charge_e": -0.02, "work_function_eV": 3.34, "largest_move_of_a_slab_atom_Å": 0.26, "structure_Å": "C 3.93 4.52 3.02; N 4.93 3.52 2.59; C 6.26 3.93 3.10; C 4.53 2.21 3.16; C 5.51 1.09 2.88; N 5.12 -0.16 3.47; C 6.23 -1.10 3.63; C 3.95 -0.77 2.92"}}, {"copies": 2, "per_nm²": 2.2, "each_further_copy_eV": {"rev-vdW-DF2": -0.61, "r²SCAN+rVV10": -0.53, "optB88-vdW": -0.92, "RPBE": 0.82, "range": "1.74 eV, 242% of their mean size (0.39 eV without RPBE)", "signs": "differ, but only by RPBE's"}, "mean_of_all_copies_eV": {"rev-vdW-DF2": -0.96, "r²SCAN+rVV10": -0.99, "optB88-vdW": -1.16, "RPBE": 0.54}, "in_rev-vdW-DF2": {"copies_by_their_bonds": {"N to 1 Al": 2}, "bonds_to_the_slab_Å": {"N–Al": "2.32 to 2.40"}, "to_the_nearest_other_copy_Å": "3.13", "mean_bader_charge_e": -0.14, "work_function_eV": 3.19, "largest_move_of_a_slab_atom_Å": 0.36, "structure_Å": "C 8.06 3.87 5.70; N 8.32 3.79 4.28; C 9.04 2.58 3.91; C 7.17 4.10 3.43; C 6.05 3.06 3.44; N 4.80 3.48 2.75; C 3.81 2.44 3.04; C 4.28 4.76 3.24; C 0.99 7.39 5.56; N 1.08 8.07 4.28; C 2.46 8.44 3.99; C 0.55 7.26 3.18; C -0.95 6.98 3.20; N -1.82 8.05 2.63; C -3.22 7.73 2.93; C -1.54 9.37 3.21"}}], "denser_layers": "With 3 copies PET-MAD's relaxations left no such layer: two copies came within bonding distance (17 starts); a copy rose out of contact with the slab (15 starts). DFT didn't try that count. So the last row is where the search ended, and a real layer may saturate before or after it.", "whether_the_methods_agree_on_further_copies": {"margin_eV": 0.05, "on_each_member's_sign": {"agree": 0, "disagree": 2}, "on_each_pair's_order": {"agree": 1, "disagree": 0}}, "run_times": ["a search for a fragment's layers with the learned potential PET-MAD (160 atoms): 1,836 s on 16 vCPUs (AMD EPYC).", "anneals by molecular dynamics, and relaxations with a learned potential, and not DFT, 2 runs (88 to 112 atoms): 77 to 80 s each on one shared H100.", "relaxations with a learned potential, and not DFT, 2 runs (88 to 112 atoms): 2 s each on one shared H100.", "rev-vdW-DF2 relaxation of a slab in our DFT code, 11 runs (64 to 112 atoms): 17 to 410 s each on 16 vCPUs (AMD EPYC).", "rev-vdW-DF2 single point on a slab in our DFT code, with a search for lower electronic states, 4 runs (64 to 112 atoms): 11 to 350 s each on 16 vCPUs (AMD EPYC).", "r²SCAN+rVV10 single point on a slab in our DFT code, with a search for lower electronic states, 3 runs (64 to 112 atoms): 66 to 302 s each on 16 vCPUs (AMD EPYC, Intel Xeon).", "optB88-vdW single point on a slab in our DFT code, with a search for lower electronic states, 3 runs (64 to 112 atoms): 23 to 109 s each on 16 vCPUs (AMD EPYC, Intel Xeon).", "RPBE single point on a slab in our DFT code, with a search for lower electronic states, 3 runs (64 to 112 atoms): 18 to 60 s each on 16 vCPUs (AMD EPYC, Intel Xeon)."]}